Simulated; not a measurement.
{"fragment": "Co(CO)3(NO)", "formula": "CoC3NO4", "covered_by": "N(CH3)2*, 3 in the cell, or 2.7 a nm²", "face": "CoSi₂(111)", "about": "Part of a network of reactions for the thermal atomic layer deposition of CoSi2 on itself. The slab was cut from the crystal at rev-vdW-DF2's lattice (a = 5.349 Å), and is 10.7 Å thick, with its lowest 50% of atoms held and Si outermost. In rev-vdW-DF2 it had the lowest surface energy of 18 endings of 9 low-index faces that aren't polar, each in its smallest cell, at chemical potentials midway between those of the film's equilibria with its two neighbouring solids. In rev-vdW-DF2's tests of this slab with Cl, CO and an adatom, a finer k-mesh than the energies' moved an energy of adsorption by up to 0.02 eV (1.6%), a wider cell (where the site was the same) by 0.01 eV (1.2%), and more held layers by 0.09 eV (7.5%), where the percentages are of those energies' mean size.", "method": "Plane-wave PAW DFT in our DFT code. rev-vdW-DF2 made the structures and vibrations, from starts that learned potentials proposed, and r²SCAN+rVV10, optB88-vdW and RPBE are single points on those structures. optB88-vdW is close kin to rev-vdW-DF2, so their agreement shows little. RPBE has no dispersion, so it binds large fragments too weakly, to the slab and to each other. A star marks what is adsorbed. Energies are electronic, with no zero-point energy unless they say so. PET-MAD ran with D3 dispersion. The slab is Co36Si72, with its lowest 54 atoms held, in a cell of 1.12 nm² by 30 Å, with a dipole correction. Its k-mesh is 2×2 shifted for structures and 3×3 shifted for energies, which are extrapolated from a Gaussian smearing of 0.2 eV. Each energy had a search for lower electronic states. rev-vdW-DF2's also tested for a magnet, and the other methods have spin only where it found one. In a bond or a structure the slab's atoms are marked (s) and the layer's (l), and z is from the slab's highest atom under the layer alone. Atoms count as bonded within 1.22 times the sum of their covalent radii plus 0.1 Å, and hollows of different stacking aren't told apart. Wavenumbers are with the slab held still, so by the reduced mass the stretch of a bond to one of its atoms is too low, by up to about half where that atom is much the lighter. The layer is held still too, so the stretch of a heavy atom's bond to one of its light atoms can be several times too low. The layer's copies are spectators, and whatever the equation names is added to them. Every structure has that same count, which stay whole on the slab but are arranged anew, and its energy is taken against the layer alone, as its own search arranged it, which needn't be the lowest way. What is added can squeeze the spectators into the rest of a small cell, which can cost more than on a wide face at this coverage. Only a metal atom that is added, bare or in a complex, may bond to spectators, and not if one of its ligands is their like. Any other bond to one counts as another species, and so as another step. Whether such a layer would form, or last at a process's temperature, isn't tested here.", "the_layer_alone_in_rev-vdW-DF2": {"copies_by_their_bonds": {"N to 1 Co and 1 Si": 3}}, "known_errors": ["Against 9 binding energies of H, O and small molecules on Ru, Rh and Ir, derived from measurements, the mean absolute error was 0.33 eV (29% of the mean size) in rev-vdW-DF2, 0.49 (43%) in r²SCAN+rVV10, 0.33 (29%) in optB88-vdW and 0.29 (25%) in RPBE. In rev-vdW-DF2, all of them were too strong. RPBE's error is mostly that of NH₃ and two alkanes, which it binds too weakly or not at all. In rev-vdW-DF2, 7 differences between them of over 0.2 eV (0.61 on average) were 25% off, and 100% had the right sign. So rev-vdW-DF2 missed our pass mark (0.2 eV and 25%, with differences under 50% off and 85% right in sign). Trends between faces are barely tested. No measured case had a halogen, a precursor or a large ligand, or was on Mo or a compound.", "In all 26 whole reactions that were checked against tabulated enthalpies (of metal halides, carbonyls and RuO₄), all four methods put the way from the gaseous precursor to the film too far uphill, by a mean 1.6 to 1.9 eV a molecule (47% to 57% of the mean size). Their spread doesn't show this error, and how it's shared among the steps is unknown.", "That check is of clean faces. Among spectators only two values were checked, water's binding among O on Ru and CO's barrier to burning among O on Rh (with 0.44 of a layer, against the measured 0.5), and the mean absolute error was 0.18 eV (20% of the mean size) in rev-vdW-DF2, 0.33 (37%) in r²SCAN+rVV10, 0.18 (21%) in optB88-vdW and 0.27 (30%) in RPBE. These are too few for a pass.", "A lower arrangement may exist. A fragment that is no step's reactant has seldom had such a start.", "Of 161 random states and tops on covered faces, a search twice as long from another seed found one lower by over 0.1 eV for 29 (18%), by 1.12 eV at most, and only a higher one for 25. It found one for 1 of the 2 that had none.", "In 14 random cases with no spin in the narrower cells, VASP's r²SCAN+rVV10 gave the saddles' heights over their two ends within 0.008 eV of this program's on average (1.0% of their mean size), and 0.04 eV at worst."], "search": "The learned potential PET-MAD relaxed 56 starts, and then 32 changes to the lowest. The starts brought the free molecule down onto the layer or into a hole in it, or took its poses from the clean face, so a lower form may lie behind a barrier. Another learned potential relaxed the lowest again. DFT relaxed 5 of the proposed structures.", "reaction": "Co(CO)3(NO)(g) → Co(CO)3(NO)*", "its_energy_eV": {"covered": {"rev-vdW-DF2": -0.59, "r²SCAN+rVV10": -0.68, "optB88-vdW": -0.82, "RPBE": 0.49, "range": "1.31 eV, 203% of their mean size (0.23 eV without RPBE)", "signs": "differ, but only by RPBE's"}, "clean": {"rev-vdW-DF2": -0.39, "r²SCAN+rVV10": -0.46, "optB88-vdW": -0.52, "RPBE": 0.21}}, "rise_from_the_clean_face_eV": {"rev-vdW-DF2": -0.2, "r²SCAN+rVV10": -0.22, "optB88-vdW": -0.3, "RPBE": 0.28, "range": "0.58 eV, 232% of their mean size (0.10 eV without RPBE)", "signs": "differ, but only by RPBE's"}, "in_rev-vdW-DF2": {"bonded": "it lies clear of the slab", "bonded_on_the_clean_face": "no bond to the slab", "bonds_to_the_slab_Å": "none, and the nearest contact is 3.32 Å", "own_bonds_Å": {"Co1–C2": 1.79, "C2–O3": 1.15, "Co1–C4": 1.79, "C4–O5": 1.15, "Co1–C6": 1.79, "C6–O7": 1.15, "Co1–N8": 1.66, "N8–O9": 1.16}, "bader_charge_e": -0.15, "bader_charges_e": {"Co1": 0.74, "C2": 0.93, "O3": -1.13, "C4": 0.93, "O5": -1.13, "C6": 0.93, "O7": -1.11, "N8": 0.09, "O9": -0.4}, "work_function_eV": {"the_layer_alone": 3.5, "with_it": 3.83}, "wavenumbers_cm-1": "28 29 34 41 43 56 77 81 89 92 95 288 292 318 437 474 482 490 506 510 570 585 602 1798 1987 2001 2044", "to_the_nearest_spectators_Å": ["O5–H(l) 2.63", "O9–H(l) 2.65", "O3–H(l) 2.74"], "structure_Å": "Co1 0.00 0.00 3.82; C2 -0.40 1.69 3.36; O3 -0.63 2.79 3.12; C4 -1.47 -0.91 3.35; O5 -2.41 -1.52 3.09; C6 -0.14 0.05 5.60; O7 -0.22 0.08 6.75; N8 1.44 -0.59 3.24; O9 2.44 -1.01 2.84; H(l) -4.94 -0.80 2.98; H(l) 2.92 -3.61 2.98; H(l) 1.42 4.61 2.98"}, "run_times": ["a search for a fragment's layers with the learned potential PET-MAD (189 atoms): 5,840 s on 16 vCPUs (AMD EPYC).", "anneals by molecular dynamics, and relaxations with a learned potential, and not DFT (135 atoms): 109 s on one shared H100.", "relaxations with a learned potential, and not DFT, 2 runs (135 to 144 atoms): 1 to 2 s each on one shared H100.", "rev-vdW-DF2 relaxation of a slab in our DFT code, 10 runs (135 to 144 atoms): 63 to 699 s each on 16 vCPUs (AMD EPYC, Intel Xeon).", "rev-vdW-DF2 single point on a slab in our DFT code, with a search for lower electronic states, 3 runs (135 to 144 atoms): 88 to 756 s each on 16 vCPUs (AMD EPYC, Intel Xeon).", "a search for a fragment's poses with the learned potential PET-MAD (117 atoms): 1,436 s on 16 vCPUs (AMD EPYC).", "a search for a fragment's poses among spectators with the learned potential PET-MAD (144 atoms): 981 s on 16 vCPUs (Intel Xeon).", "r²SCAN+rVV10 single point on a slab in our DFT code, with a search for lower electronic states, 2 runs (135 to 144 atoms): 244 to 334 s each on 16 vCPUs (AMD EPYC).", "optB88-vdW single point on a slab in our DFT code, with a search for lower electronic states, 2 runs (135 to 144 atoms): 55 to 77 s each on 16 vCPUs (AMD EPYC).", "RPBE single point on a slab in our DFT code, with a search for lower electronic states, 2 runs (135 to 144 atoms): 50 to 52 s each on 16 vCPUs (AMD EPYC).", "rev-vdW-DF2 force constants of an adsorbate by finite differences in our DFT code, 2 runs (144 atoms): 520 to 614 s each on 16 vCPUs (AMD EPYC)."]}